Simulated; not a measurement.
{"formula": "Ti2PdPt", "space_group": "P4/mmm", "property": "altermagnetism and spin splitting", "method": {"name": "r²SCAN", "program": "dft", "known_error": "Its classing of a given order agreed with a second analysis for all 137 antiferromagnets in our tests, so it is as sure as the calculated order and structure."}, "notes": ["The values leave out spin–orbit coupling.", "The remaining notes are on the crystal's structure and ground state.", "r²SCAN can give a metal moments that are too large, or that the real one lacks, and can choose the wrong order."], "structure": {"cell": {"a": 2.824, "c": 7.728}, "sites": [["Ti", "2g", 0, 0, 0.2517], ["Pd", "1c", 0.5, 0.5, 0], ["Pt", "1d", 0.5, 0.5, 0.5]], "relaxed_in": "r²SCAN", "starting_structure": "a calculated one from the Alexandria database"}, "values": {"is_altermagnet": false, "largest_spin_moment_within_a_sphere_μB": 0.64}, "ground_state": {"method": "r²SCAN", "program": "dft", "energy_above_hull_meV_per_atom": 33, "magnetic_order": "antiferromagnetic"}, "notes_on_the_results": {"notes": ["In the calculated order, spins are parallel out to 2.82 Å, and opposed in all of the Ti–Ti pairs at 3.84 Å and in all at 3.89 Å. The real crystal's pattern can be another.", "It isn't an altermagnet, since an inversion takes one spin's atoms to the other's, which makes the two spins' bands the same at every k-point. None of the orders that were searched is one."]}}